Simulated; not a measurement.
{"formula": "PtAs2", "space_group": "Pa-3", "property": "the gap and the moments in a hybrid functional", "method": {"name": "a hybrid functional, starting from the crystal as relaxed in r²SCAN", "program": "dft", "settings": {"hybrid": "PBE0"}, "run_in": "PBE0", "as_run": ["The DFT code calculated the crystal as relaxed in r²SCAN, with no atom moved, in PBE0, which has 25% exact exchange at every range, with the rest of exchange and correlation from PBE."], "in_general": "Bands and any moments are made self-consistent in the hybrid from the ground state's magnetic order, with atoms held and without spin–orbit coupling. The less a crystal screens, the more exact exchange it needs. In our tests against 125 nonmagnetic solids' measured gaps, HSE06 was mostly nearer where PBE0 gave under 5 eV, which averaged 0.5 too wide. PBE0 was nearer above. Beyond 6.5 eV both fell short. The DFT code gives the levels and the moments, and our own scripts find the band edges among them."}, "notes": ["The DFT code calculated the crystal as relaxed in r²SCAN, with no atom moved, in PBE0, which has 25% exact exchange at every range, with the rest of exchange and correlation from PBE."], "values": {"band_gap_by_PBE0_in_eV": 1.13}, "structure": {"cell": {"a": 6.009}, "sites": [["Pt", "4a", 0, 0, 0], ["As", "8c", 0.384, 0.384, 0.384]], "relaxed_in": "r²SCAN", "starting_structure": "a measured one from the Crystallography Open Database"}, "notes_on_the_results": {"notes": ["Band gap (PBE0): 1.13 eV, indirect, from a point near k = (0.37, 0.37, 0) to R. The least direct gap is 1.95 eV, at R. r²SCAN's own gap is 0.36 eV, and its least direct gap is 1.12 eV. Here k is in the reciprocal axes of the conventional cell."]}, "run_times": {"this_calculation": ["PBE0 single point (12 atoms, 5×5×5 k-mesh): 61 s on 16 vCPUs (AMD EPYC).", "PBE0 single point with band energies (12 atoms, 5×5×5 k-mesh, bands at 3 k-points): 2.1 min on 16 vCPUs (AMD EPYC).", "Together these used 49 vCPU-minutes."]}}